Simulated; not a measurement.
{"fragment": "Mo(N(CH3)2)4", "formula": "MoC8H24N4", "covered_by": "CH3*, 8 in the cell, or 4.8 a nm²", "face": "tetragonal MoSi₂(112)", "about": "Part of a network of reactions for the thermal atomic layer deposition of MoSi2 on itself. The slab was cut from the crystal at rev-vdW-DF2's lattice (a = 3.215, c = 7.867 Å), and is 8.3 Å thick, with its lowest 57% of atoms held and Si outermost. In rev-vdW-DF2 it had the lowest surface energy of 19 endings of 9 low-index faces that aren't polar, each in its smallest cell, at chemical potentials midway between those of the film's equilibria with its two neighbouring solids. In rev-vdW-DF2's tests of this slab with Cl, CO and an adatom, a finer k-mesh than the energies' moved an energy of adsorption by up to 0.02 eV (1.8%), a wider cell (where the site was the same) by 0.03 eV (2.3%), and more held layers by 0.09 eV (7.4%), where the percentages are of those energies' mean size. Its outer atoms shift off their symmetric places, in patterns that lie within 0.02 eV a cell of one another. The film is taken to be this form of the crystal, though it may grow in another, or be amorphous.", "method": "Plane-wave PAW DFT in our DFT code. rev-vdW-DF2 made the structures and vibrations, from starts that learned potentials proposed, and r²SCAN+rVV10, optB88-vdW and RPBE are single points on those structures. optB88-vdW is close kin to rev-vdW-DF2, so their agreement shows little. RPBE has no dispersion, so it binds large fragments too weakly, to the slab and to each other. A star marks what is adsorbed. Energies are electronic, with no zero-point energy unless they say so. PET-MAD ran with D3 dispersion. The slab is Mo32Si80, with its lowest 64 atoms held, in a cell of 1.65 nm² by 32.5 Å, with a dipole correction. Its k-mesh is 2×2 shifted for structures and 2×2 shifted for energies, which are extrapolated from a Gaussian smearing of 0.2 eV. Each energy had a search for lower electronic states. rev-vdW-DF2's also tested for a magnet, and the other methods have spin only where it found one. In a bond or a structure the slab's atoms are marked (s) and the layer's (l), and z is from the slab's highest atom under the layer alone. Atoms count as bonded within 1.22 times the sum of their covalent radii plus 0.1 Å, and hollows of different stacking aren't told apart. Wavenumbers are with the slab held still, so by the reduced mass the stretch of a bond to one of its atoms is too low, by up to about half where that atom is much the lighter. The layer is held still too, so the stretch of a heavy atom's bond to one of its light atoms can be several times too low. The layer's copies are spectators, and whatever the equation names is added to them. Every structure has that same count, which stay whole on the slab but are arranged anew, and its energy is taken against the layer alone, as its own search arranged it, which needn't be the lowest way. What is added can squeeze the spectators into the rest of a small cell, which can cost more than on a wide face at this coverage. Only a metal atom that is added, bare or in a complex, may bond to spectators, and not if one of its ligands is their like. Any other bond to one counts as another species, and so as another step. Whether such a layer would form, or last at a process's temperature, isn't tested here.", "the_layer_alone_in_rev-vdW-DF2": {"copies_by_their_bonds": {"C to 1 Si": 8}}, "known_errors": ["Against 9 binding energies of H, O and small molecules on Ru, Rh and Ir, derived from measurements, the mean absolute error was 0.33 eV (29% of the mean size) in rev-vdW-DF2, 0.49 (43%) in r²SCAN+rVV10, 0.33 (29%) in optB88-vdW and 0.29 (25%) in RPBE. In rev-vdW-DF2, all of them were too strong. RPBE's error is mostly that of NH₃ and two alkanes, which it binds too weakly or not at all. In rev-vdW-DF2, 7 differences between them of over 0.2 eV (0.61 on average) were 25% off, and 100% had the right sign. So rev-vdW-DF2 missed our pass mark (0.2 eV and 25%, with differences under 50% off and 85% right in sign). Trends between faces are barely tested. No measured case had a halogen, a precursor or a large ligand, or was on Mo or a compound.", "In all 26 whole reactions that were checked against tabulated enthalpies (of metal halides, carbonyls and RuO₄), all four methods put the way from the gaseous precursor to the film too far uphill, by a mean 1.6 to 1.9 eV a molecule (47% to 57% of the mean size). Their spread doesn't show this error, and how it's shared among the steps is unknown.", "That check is of clean faces. Among spectators only two values were checked, water's binding among O on Ru and CO's barrier to burning among O on Rh (with 0.44 of a layer, against the measured 0.5), and the mean absolute error was 0.18 eV (20% of the mean size) in rev-vdW-DF2, 0.33 (37%) in r²SCAN+rVV10, 0.18 (21%) in optB88-vdW and 0.27 (30%) in RPBE. These are too few for a pass.", "A lower arrangement may exist. A fragment that is no step's reactant has seldom had such a start.", "Of 161 random states and tops on covered faces, a search twice as long from another seed found one lower by over 0.1 eV for 29 (18%), by 1.12 eV at most, and only a higher one for 25. It found one for 1 of the 2 that had none.", "In 14 random cases with no spin in the narrower cells, VASP's r²SCAN+rVV10 gave the saddles' heights over their two ends within 0.008 eV of this program's on average (1.0% of their mean size), and 0.04 eV at worst."], "search": "The learned potential PET-MAD relaxed 56 starts, and then 32 changes to the lowest. The starts brought the free molecule down onto the layer or into a hole in it, or took its poses from the clean face, so a lower form may lie behind a barrier. One more had DFT's state on the clean face, held while the spectators settled. Another learned potential relaxed the lowest again. DFT relaxed 5 of the proposed structures.", "reaction": "Mo(N(CH3)2)4(g) → Mo(N(CH3)2)4*", "its_energy_eV": {"covered": {"rev-vdW-DF2": -0.79, "r²SCAN+rVV10": -0.87, "optB88-vdW": -1.02, "RPBE": 0.33, "range": "1.35 eV, 179% of their mean size (0.23 eV without RPBE)", "signs": "differ, but only by RPBE's"}, "clean": {"rev-vdW-DF2": -3.15, "r²SCAN+rVV10": -3.42, "optB88-vdW": -3.19, "RPBE": -0.29}}, "rise_from_the_clean_face_eV": {"rev-vdW-DF2": 2.36, "r²SCAN+rVV10": 2.55, "optB88-vdW": 2.18, "RPBE": 0.62, "range": "1.93 eV, 100% of their mean size (0.37 eV without RPBE)", "signs": "agree"}, "in_rev-vdW-DF2": {"bonded": "it lies clear of the slab", "bonded_on_the_clean_face": "Mo to 1 Mo and 3 Si; N to 1 Si (×2)", "bonds_to_the_slab_Å": "none, and the nearest contact is 3.48 Å", "own_bonds_Å": {"Mo1–N6": 1.95, "C2–N6": 1.46, "N6–C7": 1.46, "Mo1–N15": 1.94, "C11–N15": 1.46, "N15–C16": 1.46, "Mo1–N24": 1.93, "C20–N24": 1.46, "N24–C25": 1.46, "Mo1–N33": 1.94, "C29–N33": 1.46, "N33–C34": 1.46}, "bader_charge_e": 0.34, "bader_charges_e": {"Mo1": 1.88, "C2": 0.33, "N6": -1.06, "C7": 0.33, "C11": 0.32, "N15": -1.07, "C16": 0.32, "C20": 0.33, "N24": -1.05, "C25": 0.33, "C29": 0.32, "N33": -1.06, "C34": 0.32}, "work_function_eV": {"the_layer_alone": 4.2, "with_it": 3.02}, "moment_of_the_cell_μB": 0.38, "wavenumbers_cm-1": "30 35 46 54 63 66 80 89 92 104 106 109 116 136 141 162 182 200 210 214 217 218 226 241 248 256 272 278 286 292 328 337 340 353 360 542 562 563 574 919 922 930 936 1016 1018 1019 1024 1049 1051 1054 1057 1093 1095 1108 1109 1124 1131 1135 1147 1224 1224 1227 1229 1377 1381 1381 1382 1402 1402 1405 1407 1414 1419 1422 1427 1430 1433 1435 1435 1438 1439 1440 1443 1451 1451 1455 1456 2866 2871 2875 2879 2880 2882 2883 2886 2903 2910 2916 2921 2923 2927 2928 2932 2995 2999 3008 3009 3010 3011 3036 3039", "to_the_nearest_spectators_Å": ["H13–H(l) 2.18", "H12–H(l) 2.21", "H13–H(l) 2.38"], "structure_Å": "Mo1 0.00 0.00 5.68; C2 0.98 0.39 8.49; H3 1.62 1.09 7.93; H4 1.63 -0.23 9.13; H5 0.31 0.97 9.15; N6 0.23 -0.45 7.56; C7 -0.65 -1.38 8.26; H8 -1.22 -1.98 7.54; H9 -0.06 -2.06 8.90; H10 -1.37 -0.85 8.92; C11 -1.32 -1.66 3.52; H12 -0.73 -1.94 2.63; H13 -1.78 -0.69 3.33; H14 -2.12 -2.42 3.63; N15 -0.51 -1.61 4.74; C16 0.14 -2.89 5.02; H17 0.74 -2.82 5.94; H18 0.81 -3.19 4.19; H19 -0.61 -3.69 5.15; C20 -1.19 2.75 5.64; H21 -0.12 2.98 5.71; H22 -1.60 3.30 4.77; H23 -1.69 3.14 6.55; N24 -1.40 1.32 5.48; C25 -2.82 0.98 5.44; H26 -3.30 1.44 4.56; H27 -3.35 1.34 6.34; H28 -2.95 -0.11 5.37; C29 2.95 0.12 5.39; H30 2.82 -0.59 6.22; H31 3.67 0.90 5.70; H32 3.40 -0.42 4.54; N33 1.67 0.73 5.03; C34 1.81 1.65 3.91; H35 2.53 2.45 4.16; H36 2.19 1.14 3.00; H37 0.85 2.11 3.67; H(l) -0.80 0.97 2.31; H(l) 1.32 -1.14 2.36; H(l) -3.95 -0.67 2.35"}, "notes": ["Mo(N(CH3)2)4* is bound differently on the clean face (Mo to 1 Mo and 3 Si; N to 1 Si (×2)), so the two faces' values are of unlike states."], "doubts": ["Some of these results are doubtful; see the notes after them."], "notes_on_the_results": {"doubts": ["In rev-vdW-DF2 1 of 6 starts of Mo(N(CH3)2)4* on the clean face didn't stay as they were. The lowest of those became Mo(N(CH3)2)3* + N(CH3)2*, 0.16 eV below the given state, which may be short-lived."]}, "run_times": ["a search for a fragment's layers with the learned potential PET-MAD (208 atoms): 7,774 s on 16 vCPUs (AMD EPYC).", "anneals by molecular dynamics, and relaxations with a learned potential, and not DFT (144 atoms): 62 s on one shared H100.", "relaxations with a learned potential, and not DFT, 2 runs (144 to 181 atoms): 2 to 4 s each on one shared H100.", "rev-vdW-DF2 relaxation of a slab in our DFT code, 7 runs (144 to 181 atoms): 224 to 2,694 s each on 16 vCPUs (AMD EPYC, Intel Xeon).", "rev-vdW-DF2 single point on a slab in our DFT code, with a search for lower electronic states, 4 runs (144 to 181 atoms): 50 to 392 s each on 16 vCPUs (AMD EPYC, Intel Xeon).", "a search for a fragment's poses with the learned potential PET-MAD (149 atoms): 2,435 s on 16 vCPUs (AMD EPYC).", "a search for a fragment's poses among spectators with the learned potential PET-MAD (181 atoms): 1,050 s on 16 vCPUs (Intel Xeon).", "a search for spectators' places around a held fragment with the learned potential PET-MAD (181 atoms): 566 s on 16 vCPUs (Intel Xeon).", "r²SCAN+rVV10 single point on a slab in our DFT code, with a search for lower electronic states, 2 runs (144 to 181 atoms): 378 to 481 s each on 16 vCPUs (AMD EPYC, Intel Xeon).", "optB88-vdW single point on a slab in our DFT code, with a search for lower electronic states, 2 runs (144 to 181 atoms): 79 to 278 s each on 16 vCPUs (AMD EPYC).", "RPBE single point on a slab in our DFT code, with a search for lower electronic states, 2 runs (144 to 181 atoms): 41 to 201 s each on 16 vCPUs (AMD EPYC).", "rev-vdW-DF2 force constants of an adsorbate by finite differences in our DFT code, 7 runs (181 atoms): 1,374 to 4,911 s each on 16 vCPUs (AMD EPYC, Intel Xeon)."]}